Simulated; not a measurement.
{"formula": "C11H18INO6", "space_group": "P2_1", "property": "relaxed structure and formation energy", "method": {"name": "r²SCAN+rVV10", "program": "dft", "known_error": "On molecular and organic crystals with hydrogen in our tests, none with a Hubbard U, it put 14 formation energies 0.1 eV per atom below their measured enthalpies, and made volumes 5% too small, on average. Its competing phases and elements may have used any of our builds. Put on one zero, their energies agreed within 0.13 meV per atom in nine of ten, but about one magnetic run in fifty ended in another state."}, "notes": ["The values with spin–orbit coupling rest on a further run, with no atom moved. All the others leave it out.", "The hull is built from a list of measured and predicted phases of these elements, in the same method. Most of those were relaxed by a learned potential and then loosely by DFT, which in a few left the potential's cell as it was.", "The formation energy leaves out zero-point energy, which matters with so much hydrogen, and in our tests those of compounds rich in N–H bonds lay 0.06 to 0.19 eV per atom below their measured enthalpies.", "The cohesive energy is relative to free atoms, and not to free molecules.", "An organic compound can lie far above the hull and still keep, since its bonds change only over high barriers.", "The groups are judged by their atoms' distances, and leave out bonds to metals.", "A label such as C1 counts that element's sites, in the structure's order.", "The formation energy is relative to graphite, H₂ molecules, O₂ molecules, N₂ molecules and solid I₂.", "Our list of phases has no other structure of this formula, so none was compared.", "In a crystal of molecules, the gap in r²SCAN+rVV10 was typically 35 to 45% narrower than by G₀W₀ in our tests."], "caution": "Some of these results are doubtful; see the notes after them.", "values": {"formation_energy_eV_per_atom": -0.403, "energy_above_hull_meV_per_atom": 214, "cohesive_energy_eV_per_atom": 4.46, "band_gap_eV": 4.31, "gap_is_direct": true, "least_direct_gap_eV": 4.31, "density_g_per_cm3": 1.85, "volume_Å3_per_atom": 9.39, "magnetic_order": "none", "formation_energy_with_spin_orbit_eV_per_atom": -0.403, "band_gap_with_spin_orbit_eV": 4.27, "least_direct_gap_with_spin_orbit_eV": 4.27, "covalent_groups_of_non_metals_per_formula_unit": {"C11H18INO6": 1}, "dimensions_of_bonding": 0, "is_polar": true, "nearest_neighbours_Å": {"H–O": 1.0, "H–N": 1.02, "C–H": 1.09, "C–O": 1.21, "C–I": 2.16}, "neighbours": {"C1, C7 and C8": "1 H at 1.09 to 1.10 Å, 1 O at 1.41 to 1.43 Å and 2 C at 1.50 to 1.54 Å", "C2 and C11": "3 H at 1.09 Å and 1 C at 1.50 Å", "C3": "2 O at 1.21 and 1.35 Å (124° apart) and 1 C at 1.50 Å", "C4": "1 H at 1.10 Å, 2 O at 1.40 and 1.41 Å and 1 C at 1.52 Å", "C5": "1 H at 1.09 Å, 1 N at 1.44 Å and 2 C at 1.52 and 1.54 Å", "C6": "3 H (2 at 1.09 and 1 at 1.10 Å) and 1 O at 1.42 Å", "C9": "1 O at 1.25 Å, 1 N at 1.34 Å and 1 C at 1.50 Å", "C10": "2 H at 1.09 Å (111° apart), 1 C at 1.50 Å and 1 I at 2.16 Å (C–C–I 113°)", "H1, H2, H3, H4, H5, H6, H7, H8, H9, H10, H11, H13, H15, H16, H17 and H18": "1 C at 1.09 to 1.10 Å", "H12": "1 O at 1.00 Å, facing 1 O at 1.58 Å (O–H···O 169°)", "H14": "1 N at 1.02 Å, facing 1 O at 2.08 Å (N–H···O 146°)", "O1, O2 and O4": "2 C at 1.35 to 1.43 Å (114 to 117° apart)", "O3 and O5": "1 C at 1.21 to 1.25 Å", "O6": "1 H at 1.00 Å and 1 C at 1.41 Å", "N": "1 H at 1.02 Å and 2 C at 1.34 and 1.44 Å (C–N–C 122°)", "I": "1 C at 2.16 Å"}, "lowest_mixture_of_other_formulas": [{"formula": "H2O", "space_group": "R-3", "share_of_atoms": 0.486, "formation_energy_eV_per_atom": -1.067, "structure_is_from": "the Materials Project"}, {"formula": "C", "share_of_atoms": 0.284}, {"formula": "NH4I", "space_group": "P4/nmm", "share_of_atoms": 0.162, "formation_energy_eV_per_atom": -0.499, "structure_is_from": "the Materials Project"}, {"formula": "CH4", "space_group": "I-43m", "share_of_atoms": 0.068, "formation_energy_eV_per_atom": -0.258, "structure_is_from": "the Materials Project"}], "energy_above_that_mixture_meV_per_atom": 214}, "structure": {"cell": {"a": 7.244, "b": 9.461, "c": 10.317, "beta": 100.55}, "sites": [["C", "2a", 0.0312, 0.0067, 0.1332], ["C", "2a", 0.0328, 0.5688, 0.2255], ["C", "2a", 0.0629, 0.5, 0.1005], ["C", "2a", 0.0984, 0.5275, 0.6609], ["C", "2a", 0.105, 0.5901, 0.7978], ["C", "2a", 0.1523, 0.3098, 0.5605], ["C", "2a", 0.2215, 0.9628, 0.355], ["C", "2a", 0.2276, 0.0179, 0.2156], ["C", "2a", 0.3619, 0.7023, 0.9469], ["C", "2a", 0.41, 0.9861, 0.441], ["C", "2a", 0.4504, 0.1851, 0.9654], ["H", "2a", 0.0554, 0.9989, 0.7273], ["H", "2a", 0.0127, 0.3964, 0.8805], ["H", "2a", 0.0367, 0.1708, 0.7919], ["H", "2a", 0.0069, 0.2817, 0.5198], ["H", "2a", 0.0575, 0.6998, 0.7873], ["H", "2a", 0.1681, 0.579, 0.2916], ["H", "2a", 0.1892, 0.8494, 0.3466], ["H", "2a", 0.1846, 0.5889, 0.6039], ["H", "2a", 0.2328, 0.2136, 0.5859], ["H", "2a", 0.209, 0.3691, 0.4853], ["H", "2a", 0.268, 0.1304, 0.2216], ["H", "2a", 0.3149, 0.8984, 0.0777], ["H", "2a", 0.3464, 0.249, 1.0035], ["H", "2a", 0.3787, 0.5063, 0.8689], ["H", "2a", 0.4418, 0.0984, 0.4535], ["H", "2a", 0.4035, 0.0758, 0.957], ["H", "2a", 0.4601, 0.2259, 0.8679], ["H", "2a", 0.5183, 0.9323, 0.3997], ["O", "2a", 0.0348, 0.0672, 0.0062], ["O", "2a", 0.0849, 0.0352, 0.4131], ["O", "2a", 0.1603, 0.3974, 0.0948], ["O", "2a", 0.1648, 0.3886, 0.6794], ["O", "2a", 0.2714, 0.8148, 0.9427], ["O", "2a", 0.3635, 0.9374, 0.1674], ["N", "2a", 0.2936, 0.5909, 0.8728], ["I", "2a", 0.4252, 0.9038, 0.6383]], "relaxed_in": "r²SCAN+rVV10", "before_relaxation": {"source": "a measured one from the Crystallography Open Database", "space_group": "P2_1", "cell": {"a": 7.718, "b": 9.419, "c": 10.755, "beta": 104.73}, "sites": [["C", "2a", 0.0162, 0, 0.1252], ["C", "2a", 0.042, 0.5517, 0.2232], ["C", "2a", 0.0696, 0.4857, 0.105], ["C", "2a", 0.1006, 0.5373, 0.6832], ["C", "2a", 0.1104, 0.5896, 0.8196], ["C", "2a", 0.1629, 0.332, 0.5749], ["C", "2a", 0.2024, 0.9699, 0.348], ["C", "2a", 0.2036, 0.0128, 0.2107], ["C", "2a", 0.379, 0.7019, 0.9548], ["C", "2a", 0.3842, 0.9987, 0.4372], ["C", "2a", 0.4376, 0.1773, 0.957], ["H", "2a", 0.0142, 0.9845, 0.7324], ["H", "2a", 0.0224, 0.4006, 0.8822], ["H", "2a", 0.0334, 0.1337, 0.7992], ["H", "2a", 0.044, 0.3323, 0.5191], ["H", "2a", 0.0687, 0.6882, 0.8144], ["H", "2a", 0.1555, 0.5797, 0.2779], ["H", "2a", 0.1738, 0.8687, 0.3504], ["H", "2a", 0.181, 0.5949, 0.6464], ["H", "2a", 0.2048, 0.236, 0.5894], ["H", "2a", 0.2414, 0.3845, 0.5356], ["H", "2a", 0.2452, 0.111, 0.2102], ["H", "2a", 0.2942, 0.9003, 0.1046], ["H", "2a", 0.3499, 0.2276, 0.989], ["H", "2a", 0.3501, 0.5004, 0.9205], ["H", "2a", 0.4045, 0.1004, 0.4432], ["H", "2a", 0.4109, 0.0776, 0.9534], ["H", "2a", 0.4354, 0.2109, 0.8723], ["H", "2a", 0.4757, 0.9567, 0.4016], ["O", "2a", 0.0219, 0.0555, 0.0007], ["O", "2a", 0.0762, 0.0515, 0.3939], ["O", "2a", 0.1586, 0.3808, 0.1007], ["O", "2a", 0.1606, 0.3957, 0.6938], ["O", "2a", 0.3138, 0.8199, 0.9342], ["O", "2a", 0.3278, 0.9199, 0.1751], ["N", "2a", 0.2926, 0.5855, 0.899], ["I", "2a", 0.4083, 0.9144, 0.627]]}}, "measured": ["The calculation began from the structure of COD 8102290 (Zeitschrift für Kristallographie - New Crystal Structures 223, 255, 2008)."], "notes_on_the_results": {"notes": ["DFT reaches this structure both by itself and after a learned potential has taken the relaxation's first steps. No distortion of lower symmetry was looked for, except any that an order of spins or orbitals brings, so the crystal may be unstable against one.", "Its volume ends 8% smaller and its cell's a ends 6% shorter than in the measured structure from which it began. The calculation leaves out thermal and zero-point expansion.", "The strongest bonds, judged by their lengths, form separate C₁₁H₁₈O₆NI groups, and the shortest contact between those is H–O at 1.58 Å. Between atoms other than H it is O–O at 2.57 Å.", "No moments survive from a start with parallel spins.", "The band gap is direct, at the zone-boundary point k = (0, 0, 0.5). Here k is in the reciprocal axes of the conventional cell."]}, "run_times": {"relaxation_and_ground_state": ["The learned potential PET-MAD, first guess at the structure, which DFT may not use (74 atoms): 34 s on 4 vCPUs (Intel Xeon).", "r²SCAN+rVV10 single point, 3 runs (74 atoms, 12 k-points): from 13 s to 45 s (spin-polarised) on 16 vCPUs (Intel Xeon), summing to 88 s.", "r²SCAN+rVV10 relaxation, 4 runs (74 atoms): from 25 s (12 k-points, 2 steps) to 1.8 min (12 k-points, 20 steps) on 16 vCPUs (Intel Xeon), summing to 4.6 min.", "r²SCAN+rVV10 single point with band energies, 3 runs (74 atoms, 16 k-points): from 37 s (bands at 20 k-points) to 58 s (bands at 62 k-points) on 16 vCPUs (Intel Xeon), summing to 2.2 min.", "r²SCAN+rVV10+SOC single point with band energies (74 atoms, 12 k-points, bands at 14 k-points): 79 s on 16 vCPUs (Intel Xeon).", "Together these used 2.6 vCPU-hours."]}}